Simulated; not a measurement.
{"formula": "Fe2SbAs3", "space_group": "Pm", "property": "plasma frequency and Fermi velocity", "method": {"name": "r²SCAN", "program": "The DFT code and BoltzTraP2 26.3.1", "known_error": "In our tests on 28 metals, its plasma frequencies missed the measured ones by 13% in the median and were mostly too high, most of all in the magnets Fe and FeSn, at 1.7 and 2.6 times the measured."}, "notes": ["BoltzTraP2 interpolated the bands from 548 irreducible k-points. The sums over the Fermi surface are at 300 K, without spin–orbit coupling. The plasma frequency is Drude's, unscreened. All electrons are taken to have one mean free path λ, which isn't calculated. Correlations that make electrons heavier are left out.", "These are the figures of the magnetic order that is given, and can change much with that order.", "The remaining notes are on the crystal's structure and ground state.", "r²SCAN puts the magnetic metals Cr, Fe and Co too low in energy beside many of their compounds, so one that has been made can seem unstable, most of all where that element is among its competing phases.", "r²SCAN can give a metal moments that are too large, or that the real one lacks, and can choose the wrong order."], "caution": "The crystal's structure or ground state is in some doubt; see the notes after the results.", "values": {"plasma_frequency_eV": 2.16, "rms_fermi_velocity_1e5_m_per_s": 3.9, "resistivity_times_mean_free_path_1e-16_ohm_m2": 45.3, "lowest_plasma_frequency_eV": 1.26, "highest_plasma_frequency_eV": 3.21, "resistivity_times_mean_free_path_along_best_axis_1e-16_ohm_m2": 21.2, "resistivity_times_mean_free_path_along_worst_axis_1e-16_ohm_m2": 122, "spin_polarisation_of_current_percent": 15}, "structure": {"cell": {"a": 5.26, "b": 3.178, "c": 6.168, "beta": 90.99}, "sites": [["Fe", "1a", 0, 0, 0], ["Fe", "1b", 0.4694, 0.5, 0.5182], ["Sb", "1a", 0.8109, 0, 0.3695], ["As", "1a", 0.1839, 0, 0.6618], ["As", "1b", 0.3071, 0.5, 0.1337], ["As", "1b", 0.6845, 0.5, 0.8793]], "relaxed_in": "r²SCAN", "starting_structure": "a calculated one from the Open Quantum Materials Database"}, "ground_state": {"method": "r²SCAN", "program": "dft", "energy_above_hull_meV_per_atom": 61, "magnetic_order": "ferrimagnetic", "kind_of_order_is_decided_in_this_method": false}, "notes_on_the_results": {"notes": ["The plasma frequency is 3.21 eV along b, 1.45 at 17° from the normal to the ab plane and 1.26 at 17° from a, with a root mean square of 2.16.", "The resistivity times λ is 21.2 × 10⁻¹⁶ Ω m² along b, 91.7 at 5° from [101] and 122 at 15° from [10−1], with a harmonic mean of 45.3.", "The mean plasma frequency is 1.63 eV for the majority spin and 1.41 eV for the minority spin, which add in squares. In these sums the two spins have 0.11 and 0.09 states per eV and atom, with root-mean-square velocities of 4.04 and 3.74 × 10⁵ m/s. With one relaxation time, the current's spin polarisation is 15%, in favour of the majority spin.", "The remaining notes are on the crystal's structure and ground state.", "The magnetic order is undecided, since the lowest states are too close to rank with confidence."]}, "run_times": {"this_property": ["r²SCAN single point with band energies, 3 runs (6 atoms, 864 k-points, spin-polarised): from 33 s (bands at 202 k-points) to 42 s (bands at 548 k-points) on 16 vCPUs (AMD EPYC), summing to 1.9 min.", "BoltzTraP2, band interpolation and Boltzmann transport, 2 runs (6 atoms, 9 bands): 5 s (202 irreducible k-points) and 6 s (548 irreducible k-points) on 4 vCPUs (AMD EPYC).", "Together these used 32 vCPU-minutes."]}}